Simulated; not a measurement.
{"formula": "Cu2HgSiTe2S2", "space_group": "C2", "property": "point defect", "of": {"defect": "Si vacancy"}, "method": {"name": "HSE06 supercell at one k-point, with the atoms held where r²SCAN left them after a search in PBEsol, and corrected for its size", "program": "VASP 6.6.1, with our DFT code for the band gap and the permittivities, and pydefect 0.10.1 for the correction"}, "notes": ["Charges from +2 to −4 were calculated, in a supercell of 48 atoms whose images lie 10.8 Å apart. There, at one mean-value k-point, away from Γ, VASP relaxed 37 defect structures with PBEsol, and then, with r²SCAN, the best at each charge that the defect held. A relaxation stops, often at its first step in the second functional, once it is predicted to gain under 4 meV more in the first or 8 meV in the second, and that gain is counted. One that runs out of steps may have up to 50 meV left. The size correction (after Kumagai and Oba) uses a static permittivity of 12.1 to 15.4 by axis, from our DFT code's perturbation theory with r²SCAN. That functional gives this crystal a direct gap of only 0.39 eV, so the permittivity is a rough one, from a coarse k-mesh that avoids the points of high symmetry.", "At a charge of −2 or above, the vacancy's holes can bond the anions around it in many ways. So further starting structures brought those anions together, or moved one towards the empty site. The most promising new structures, if any, were also relaxed in r²SCAN, and count where it finds them clearly lower. A still lower one isn't ruled out.", "The remaining notes are on the crystal's structure and ground state.", "r²SCAN puts Cu's and Ag's filled d levels too high, so such a compound's gap is typically 0.6 to 1.1 eV too narrow, and can close."], "caution": "Some of these results are doubtful; see the notes after them.", "values": {"host_band_gap_eV": 1.01}, "structure": {"cell": {"a": 12.314, "b": 5.816, "c": 5.8, "beta": 116.01}, "sites": [["Cu", "4c", 0.2499, 0, 0.3033], ["Hg", "2a", 0, 0.5007, 0], ["Si", "2b", 0, 0.0482, 0.5], ["Te", "4c", 0.1412, 0.7927, 0.861], ["S", "4c", 0.1261, 0.2376, 0.4032]], "relaxed_in": "r²SCAN", "starting_structure": "a calculated one from the Open Quantum Materials Database"}, "ground_state": {"method": "r²SCAN", "program": "our DFT code", "energy_above_hull_meV_per_atom": 76, "magnetic_order": "none"}, "notes_on_the_results": {"notes": ["VASP then ran HSE06 on six of the defect's structures and on the perfect cell, with the atoms held. Those are the states that were stable in r²SCAN or might become so, and the hybrid hasn't tested any other charge. The valence-band top is the perfect cell's highest level, moved by r²SCAN's step from its k-point to the true top, and the gap of 1.0 eV is HSE06's by our DFT code. These values leave out spin–orbit coupling, which narrows the ground state's gap by 0.04 eV.", "As the Fermi level rises through the gap, the defect's charge goes from +2 to 0, then −2. (+2/0) lies 0.31 eV above the valence-band top and 0.70 eV below the conduction-band bottom. It takes more than one electron at once (negative U), and there the charge +1 lies 0.24 eV higher. (0/−2) lies 0.51 eV above the valence-band top and 0.50 eV below the conduction-band bottom. It takes more than one electron at once (negative U), and there the charge −1 lies 0.23 eV higher.", "Counting from the valence-band top, the study from r²SCAN's energies, in the same gap, has (+2/0) at 0.16 eV; (0/−2) at 0.64 eV.", "At a charge of −2, its 2 nearest S (at first 2.17 Å away) move about 0.1 Å outwards, and its 2 nearest Te (at first 2.53 Å away) move about 0.55 Å inwards, and two Te have formed a bond of 2.82 Å. At a charge of 0, one Te atom nearby moves 2.4 Å, into the empty site, and then has 2 S at 2.49 to 2.56 Å and 1 Te at 2.89 Å. At a charge of +2, one Te atom nearby moves 2.2 Å, into the empty site, and then has 2 S at 2.44 to 2.50 Å and 1 Te at 2.84 Å.", "At a charge of 0 and +2 it has in effect become Te on Si's site beside a vacancy of Te. No barrier to that change was calculated, so a plain vacancy may persist, with other levels. Only the nearest neighbours are listed, so longer bonds may be left out."], "on_the_method": {"known_error": "This sort of defect wasn't checked systematically, but donors' levels deeper than 0.1 eV were 0.3 eV from measured ones on average, and anion vacancies' 0.5 eV."}}, "run_times": {"this_property": ["Our DFT code, r²SCAN single point (8 atoms, 48 k-points): 9 s on 4 vCPUs (AMD EPYC).", "Our DFT code, HSE06 single point with band energies (8 atoms, 75 k-points, bands at 2 k-points): 3.2 min on 16 vCPUs (Intel Xeon).", "Our DFT code, r²SCAN single point with band energies (8 atoms, 5×5×5 k-mesh, bands at 4 k-points): 17 s on 4 vCPUs (AMD EPYC).", "Our DFT code, r²SCAN DFPT permittivity and Born charges with their ground state (8 atoms, 50 k-points): 2.5 min on 16 vCPUs (AMD EPYC).", "Our DFT code, r²SCAN DFPT Γ-point phonons with their ground state (8 atoms, 50 k-points): 13 min on 16 vCPUs (Intel Xeon).", "pydefect, finite-size charge corrections, 41 runs: 2 to 3 s each on 4 vCPUs, summing to 93 s.", "Its runs, timed or not, include those on the perfect crystal, and the semilocal search for the defect's structures."]}}